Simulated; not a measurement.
{"formula": "Cu10Hg3Zn2Sn5S20", "space_group": "C2", "property": "spin–orbit splittings at the band edges", "method": {"name": "r²SCAN with spin–orbit coupling", "program": "dft", "known_error": "In our tests on 11 semiconductors with no atom heavier than tellurium, r²SCAN's split-off energies were typically 5% under the measured ones (in Carrier and Wei, arXiv:cond-mat/0403409), while its gaps are usually too narrow, and its spin splittings have had only one test against measurement (Sakano et al., arXiv:1205.3005)."}, "notes": ["The bands, and so the gap, were made self-consistent with spin–orbit coupling, with no atom moved.", "The remaining notes are on the crystal's structure and ground state.", "r²SCAN puts Cu's and Ag's filled d levels too high, so such a compound's gap is typically 0.6 to 1.1 eV too narrow, and can close."], "caution": "Some of these results are doubtful; see the notes after them.", "values": {"r²SCAN_gap_without_the_coupling_eV": 0.12, "r²SCAN_gap_with_the_coupling_eV": 0.09, "valence_top_at": "Γ", "conduction_bottom_at": "Γ", "valence_spin_splitting_meV": 0, "valence_spin_splitting_coefficient_α_eV_Å": 0.18, "conduction_spin_splitting_meV": 0, "conduction_spin_splitting_coefficient_α_eV_Å": 0.45}, "structure": {"cell": {"a": 12.218, "b": 5.508, "c": 24.617, "beta": 90.49}, "sites": [["Cu", "4c", -0.0058, 0, 0.2557], ["Cu", "4c", 0.105, 0.5008, 0.6449], ["Cu", "4c", 0.0957, 0.5053, 0.1529], ["Cu", "4c", 0.1979, 0.0042, 0.0504], ["Cu", "4c", 0.202, -0.0039, 0.5485], ["Hg", "2a", 0, 0.5002, 0], ["Hg", "4c", 0.2081, 0.5016, 0.7958], ["Zn", "4c", 0.0949, -0.0017, 0.4031], ["Sn", "2b", 0, 0.4981, 0.5], ["Sn", "4c", 0.1031, 0.0024, 0.8974], ["Sn", "4c", 0.1915, 0.5002, 0.3067], ["S", "4c", 0.0408, 0.7631, 0.8196], ["S", "4c", 0.0352, 0.7576, 0.3295], ["S", "4c", 0.0581, 0.2393, 0.5754], ["S", "4c", 0.0584, 0.2447, 0.0822], ["S", "4c", 0.1274, 0.2681, 0.2284], ["S", "4c", 0.1469, 0.2398, 0.7151], ["S", "4c", 0.1564, 0.7521, 0.4755], ["S", "4c", 0.1652, 0.7648, 0.9755], ["S", "4c", 0.2351, 0.7461, 0.1217], ["S", "4c", 0.2512, 0.7362, 0.6183]], "relaxed_in": "r²SCAN", "starting_structure": "a calculated one from the Materials Project"}, "ground_state": {"method": "r²SCAN", "program": "dft", "energy_above_hull_meV_per_atom": 8, "magnetic_order": "none"}, "notes_on_the_results": {"notes": ["r²SCAN's gap with the coupling, 0.09 eV, is well under HSE06's with spin–orbit coupling, 0.86, which can make the spin splittings many times too large.", "Without the coupling, the valence edge at Γ has three levels within 13 meV. With it, the second pair of levels there lies 56 meV lower than the first, and the third 67 meV lower. The closest fit to one threefold level has a split-off energy of 60 meV, with the reverse of the coupling's sign in p orbitals. That doesn't count as a value, since without the coupling another level lies only 139 meV beyond them, and may be among those pairs.", "Without the coupling, the conduction edge isn't a threefold level that lies clear of the other bands, so it gets no split-off energy.", "Spins at the valence edge: the band's two branches lie within 1 meV of each other. Near Γ they part by 2αk, with a linear coefficient α of 0.18 eV Å roughly along [1 0 0] and 0.12 across it. The spins mix Rashba's pattern with Dresselhaus's. Their component along any one axis makes up at most 82% of their squared length, with each direction of k weighted by its splitting squared. But the spin–orbit field that splits the branches keeps less to one axis than the spins do, since they follow it more fully along some axes than along others. The field's share, which is the largest α² over the sum of α² along α's three principal axes, is 56%, and counts as the overall share. Rashba's pattern makes up 47% of the spins' squared length, with the same weights.", "Spins at the conduction edge: the band's two branches lie within 1 meV of each other. Near Γ they part by 2αk, with a linear coefficient α of 0.45 eV Å across [3 0 1] and next to nothing along it. The spins turn the opposite way to k as k goes round the point, in Dresselhaus's pattern. Their component along any one axis makes up at most 50% of their squared length, with each direction of k weighted by its splitting squared. Rashba's pattern makes up 2% of the spins' squared length, with the same weights.", "The remaining notes are on the crystal's structure and ground state.", "The ground state's band edges weren't searched for again with spin–orbit coupling, so its gap with that may be too wide."]}, "run_times": {"this_property": ["r²SCAN+SOC single point with band energies (40 atoms, 25 k-points, with a search for the band edges over many further k-points): 8.1 min on 16 vCPUs (AMD EPYC)."]}}